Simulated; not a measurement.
{"formula": "K3NaCu2P2", "space_group": "Pm", "property": "Bader charges", "method": {"name": "r²SCAN, with Bader's analysis of the density", "program": "our DFT code", "known_error": "In our tests on over 100 crystals, our DFT code's and VASP's mean charges of an element differed by 0.01 e in the median, and by about 0.3 e at most, in perchlorates, where our DFT code's match a calculation with all the electrons."}, "notes": ["A Bader charge is not an oxidation state: in a salt it's usually smaller, and in an alloy it also counts how the atoms share the space.", "Our own script averages the atoms' charges, and gives any maximum of the density on a bond between two like atoms of a non-metal or metalloid to those atoms.", "The remaining notes are on the crystal's structure and ground state.", "The gap in r²SCAN is typically 20 to 30% too narrow, by our tests."], "structure": {"cell": {"a": 5.987, "b": 5.509, "c": 6.172, "beta": 104.57}, "sites": [["K", "1a", 0, 0, 0], ["K", "1a", 0.3521, 0, 0.6761], ["K", "1b", 0.0824, 0.5, 0.3745], ["Na", "1b", 0.7089, 0.5, 0.6783], ["Cu", "2c", 0.5503, 0.2462, 0.2019], ["P", "1a", 0.78, 0, 0.4471], ["P", "1b", 0.3443, 0.5, 0.9498]], "relaxed_in": "r²SCAN", "starting_structure": "a calculated one from the Open Quantum Materials Database"}, "values": {"mean_charges_e": {"K": 0.74, "Na": 0.81, "Cu": -0.11, "P": -1.4}, "mean_basin_volumes_Å3": {"K": 21.7, "Na": 11.7, "Cu": 22.4, "P": 37.7}}, "ground_state": {"method": "r²SCAN", "program": "our DFT code", "energy_above_hull_meV_per_atom": 18, "magnetic_order": "none"}, "run_times": {"this_property": ["Our DFT code, r²SCAN single point with Bader charges (8 atoms, 200 k-points): 21 s on 4 vCPUs (Intel Xeon)."]}}